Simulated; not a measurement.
{"formula": "Ba2Ag5BiS6", "space_group": "C2/m", "property": "refractive index and optical absorption", "method": {"name": "r²SCAN by independent particles, moved to HSE06's gap, without excitons, local fields, phonons or spin–orbit coupling", "program": "dft", "known_error": "In our tests on 54 crystals with direct gaps over 1.2 eV, it missed the refractive index measured below the gap by 3% on average, while Abbe numbers were about a quarter too high, and absorption near the edge was often only half the measured."}, "notes": ["If p, d or f levels of Bi form a band edge, spin–orbit coupling mixes them, which can brighten a weak or forbidden transition, though not one that parity forbids, and can shrink the spread between polarisations.", "The onsets share the error of HSE06's gap. In our tests on 56 compounds of Tl, Pb or Bi, HSE06 without spin–orbit coupling missed the measured gap by 0.5 eV on average, and was usually too wide.", "Coordinates of k are in the reciprocal axes of the conventional cell.", "The remaining notes are on the crystal's structure and ground state.", "r²SCAN puts Cu's and Ag's filled d levels too high, so such a compound's gap is typically 0.6 to 1.1 eV too narrow, and can close.", "With spin–orbit coupling a gap in r²SCAN is usually too narrow, so it needn't be nearer the real one than the gap without."], "caution": "Some of these results are doubtful; see the notes after them.", "values": {"refractive_index_at_long_wavelengths": 2.71, "electronic_permittivity": 7.32, "refractive_index_at_589_nm": 3.02, "refractive_index_at_589_nm_by_polarisation": {"at 26° from a": 2.89, "along b": 2.93, "at 31° from c": 3.21}, "birefringence_at_long_wavelengths": 0.178, "birefringence_at_589_nm": 0.316, "abbe_number": null, "onset_of_direct_absorption_at_1_per_μm_eV": 2.44, "onset_above_band_gap_eV": 0.39, "onset_of_direct_absorption_at_10_per_μm_eV": 2.86, "direct_absorption_at_589_nm_per_μm": 0, "efficiency_of_an_ideal_solar_cell_0.5_μm_thick_by_direct_absorption_percent": 12.7}, "structure": {"cell": {"a": 13.857, "b": 4.235, "c": 11.358, "beta": 95.27}, "sites": [["Ag", "2a", 0, 0, 0], ["Ag", "4i", 0.018, 0, 0.2483], ["Ag", "4i", 0.3549, 0, 0.0381], ["Ba", "4i", 0.2535, 0, 0.7053], ["Bi", "2d", 0, 0.5, 0.5], ["S", "4i", 0.1305, 0, 0.4508], ["S", "4i", 0.1597, 0, 0.1002], ["S", "4i", 0.4131, 0, 0.2628]], "relaxed_in": "r²SCAN", "starting_structure": "a guess, made by putting other elements into another crystal's structure, and relaxing or resizing it with learned potentials"}, "ground_state": {"method": "r²SCAN", "program": "dft", "energy_above_hull_meV_per_atom": 0, "magnetic_order": "none"}, "notes_on_the_results": {"notes": ["Every transition is moved up by 0.56 eV, which makes the least direct gap 2.23 eV, as in HSE06. The band gap in HSE06 is 2.05 eV, and without phonons nothing is absorbed between the two.", "The transition across r²SCAN's least direct gap, at a point near k = (0.46, 0, 0.04), is weak: its Kane energy 2|p|²/m is 0.09 eV, as a mean over polarisations. The first transition at that point whose mean Kane energy is 1 eV or more lies 0.94 eV higher.", "Some polarisation reaches 1 per μm at 2.25 eV, and at 2.58 eV all of them do, a spread of 0.33 eV. The first polarisation lies along b and the last at 14° from a, 90° apart. In between, the strongest absorption falls back to 0.99 per μm, at 2.38 eV.", "Up to 9 eV, the mean ε₂, smoothed by 0.1 eV, has peaks of 11 at 4.8 eV and 7.6 at 6.6 eV.", "The mean index rises by 0.3913 from 656 to 486 nm, for an Abbe number of 5.2, which doesn't count, since the crystal absorbs at or near those wavelengths.", "Sunlight (AM1.5G) offers 13.4 mA/cm² above the band gap of 2.05 eV, of which a film 500 nm thick on a mirror, with no reflection at its front, absorbs 7.9 by direct transitions. With only the radiative loss of a perfect absorber with that gap, a film's efficiency would be 12.7%.", "Spin–orbit coupling, which is left out, narrows the least direct gap by 0.59 eV, and may move the onsets by as much. The absorption at 589 nm could then be much stronger. A solar cell's efficiency could be far from this one."]}, "run_times": {"this_property": ["HSE06 single point with band energies (14 atoms, 36 k-points, bands at 5 k-points): 29 s on 16 vCPUs (AMD EPYC).", "r²SCAN single point with independent-particle optics (14 atoms, 60 k-points, 155 bands, k·p interpolation between the k-points): 1.8 min on 4 vCPUs (AMD EPYC).", "r²SCAN single point with independent-particle optics (14 atoms, 60 k-points, 1 k-point for the optics, 35 empty bands): 25 s on 4 vCPUs (AMD EPYC).", "Together these used 17 vCPU-minutes."]}}